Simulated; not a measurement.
{"formula": "La4ZrZn5", "space_group": "P4/mmm", "property": "Bader charges", "method": {"name": "r²SCAN, with Bader's analysis of the density", "program": "our DFT code", "known_error": "In our tests on over 100 crystals, our DFT code's and VASP's mean charges of an element differed by 0.01 e in the median, and by about 0.3 e at most, in perchlorates, where our DFT code's match a calculation with all the electrons."}, "notes": ["A Bader charge is not an oxidation state: in a salt it's usually smaller, and in an alloy it also counts how the atoms share the space.", "Our own script averages the atoms' charges, and gives any maximum of the density on a bond between two like atoms of a non-metal or metalloid to those atoms.", "Electrons between the atoms, as in an electride, count as an atom's unless the density has a maximum there."], "caution": "The crystal's structure or ground state is in some doubt; see the notes after the results.", "structure": {"cell": {"a": 3.646, "c": 18.49}, "sites": [["La", "2g", 0, 0, 0.1849], ["La", "2g", 0, 0, 0.395], ["Zr", "1a", 0, 0, 0], ["Zn", "1d", 0.5, 0.5, 0.5], ["Zn", "2h", 0.5, 0.5, 0.0748], ["Zn", "2h", 0.5, 0.5, 0.2914]], "relaxed_in": "r²SCAN", "starting_structure": "a calculated one from the Alexandria database"}, "values": {"mean_charges_e": {"La": 1.08, "Zr": 1.05, "Zn": -1.08}, "mean_basin_volumes_Å3": {"La": 25.4, "Zr": 18.7, "Zn": 25.1}}, "ground_state": {"method": "r²SCAN", "program": "our DFT code", "energy_above_hull_meV_per_atom": 39, "magnetic_order": "antiferromagnetic"}, "notes_on_the_results": {"notes": ["The remaining notes are on the crystal's structure and ground state.", "DFT often gives a metal weak moments that the real one lacks, so this one's may not be real."]}, "run_times": {"this_property": ["Our DFT code, r²SCAN single point with Bader charges (20 atoms, 196 k-points, spin-polarised): 52 s on 16 vCPUs (AMD EPYC)."]}}